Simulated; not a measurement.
{"formula": "Zr2Co2Zn", "space_group": "P4/mbm", "property": "magnetocrystalline anisotropy and orbital moments", "method": {"name": "r²SCAN with spin–orbit coupling, in the projected form, by second variation, summed by tetrahedra", "program": "dft", "known_error": "On 20 ferromagnetic metals in our tests, given their measured structures and orders, it had the measured easy direction for 16 and the anisotropy constant within a factor of two for 10, but another order can reverse its sign. r²SCAN has no unique form for spins that can tilt. On 60 random magnets with small cells, in the DFT code but with smearing, older PAW data and coarser k-meshes, the spin–orbit part in its multicollinear form, which we trust less, differed from the projected form's by a median of 21%, and had the other sign for 6. In the projected form, second variation came within 10% of self-consistent runs for 56 of the 58 of those that had both."}, "notes": ["The anisotropy is for 0 K, and includes the dipolar energy. We haven't tested the orbital moments against measurements.", "The remaining notes are on the crystal's structure and ground state.", "r²SCAN puts the magnetic metals Cr, Fe and Co too low in energy beside many of their compounds, so one that has been made can seem unstable, most of all where that element is among its competing phases.", "r²SCAN can give a metal moments that are too large, or that the real one lacks, and can choose the wrong order."], "caution": "The crystal's structure or ground state is in some doubt; see the notes after the results.", "structure": {"cell": {"a": 6.969, "c": 3.332}, "sites": [["Zr", "4g", 0.18, 0.68, 0], ["Co", "4h", 0.3813, 0.8813, 0.5], ["Zn", "2b", 0, 0, 0.5]], "relaxed_in": "r²SCAN", "starting_structure": "a calculated one from the Open Quantum Materials Database"}, "values": {"anisotropy_constant_MJ_per_m3": -0.72, "anisotropy_energy_meV_per_magnetic_atom": -0.18, "easy_plane_at_right_angles_to": "c", "direction_is_clear_of_the_k_point_error": true, "orbital_moments_μB": {"spins along c": {"Zr": -0.004, "Co": 0.052}, "spins along [1 −1 0]": {"Zr": -0.008, "Co": 0.057}}}, "ground_state": {"method": "r²SCAN", "program": "dft", "energy_above_hull_meV_per_atom": 84, "magnetic_order": "antiferromagnetic"}, "notes_on_the_results": {"notes": ["In the calculated order, spins are parallel out to 3.33 Å, and opposed in half of the Co–Co pairs at 3.94 Å and in none at 4.07 Å. The real crystal's pattern can be another.", "Spin–orbit coupling is added to the collinear state by second variation. In r²SCAN the spin moments within atomic spheres are Zr ±0.18 and 0.00; Co ±1.20 μB.", "The spins lie in the plane at right angles to c. Along c they cost 0.182 meV per magnetic atom more, so K = −0.72 MJ/m³, to within about 0.03 from the k-points and how they are summed. The order has less symmetry than the crystal, and these directions are for one of its domains.", "In meV per magnetic atom, the energy along [1 −1 0] less that along c is made of −0.172 from spin–orbit coupling in second variation with smearing, −0.013 from removing the smearing and +0.003 from the dipolar fields between the atoms (without a sample's shape). Half the change in each element's spin–orbit energy is Zr −0.070, Co −0.104, Zn +0.006. That splits what two elements cause together equally between them, and would add up to the first part if second order were exact.", "Orbital moments are means over a site's atoms, projected on orthogonalised (Löwdin) atomic orbitals, in second variation, and positive where parallel to the atom's spin.", "The dipolar part is summed over the spin density of the run without spin–orbit coupling. It leaves out each atom's field on itself, taking an atom to be all the points that lie nearest to it. With touching spheres as the atoms, it would be +0.002 meV per magnetic atom, in place of +0.003.", "In its projected form, r²SCAN sees the spin density only along the direction that is being tested, so a tilt of the spins away from that direction has no exchange field.", "The finest k-mesh has 1,296 points. The directions' energies are summed on it by tetrahedra, which have no smearing but converge more slowly with the k-mesh. The density, the spin and orbital moments and the elements' shares have a Gaussian smearing of 0.1 eV. The PAW data and the cutoff, of 561 eV, are the defaults of the DFT code.", "The remaining notes are on the crystal's structure and ground state.", "Another structure of this formula, one from OQMD in space group Immm, lies 44 meV per atom below the crystal.", "In its magnetic order, a distortion strains the crystal by up to 0.4%, which is averaged out in the structure that is given."]}, "run_times": {"this_property": ["r²SCAN single point (20 atoms, 162 k-points, spin-polarised): 98 s on 8 vCPUs (Intel Xeon).", "NumPy and SciPy, dipolar sum over the spin density: 18 s on 8 vCPUs (Intel Xeon).", "r²SCAN single point with force-theorem magnetic anisotropy, continued from the converged state (20 atoms, 162 k-points, 1,296-point k-mesh for the non-self-consistent bands, spin-polarised): 17 min on 8 vCPUs (Intel Xeon).", "Together these used 2.5 vCPU-hours."]}}